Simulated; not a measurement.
{"property": "XPS core-level shifts at a defect", "host": "zinc-blende GaAs", "formula": "GaAs", "space_group": "F-43m", "defect": "C on a site of As next to S on a site of As", "symbol": "C_As–S_As(0)", "charge": 0, "series": ["Core-level shifts of C in zinc-blende GaAs", "Core-level shifts of S in zinc-blende GaAs", "Core-level shifts of the host's atoms around a guest on a site of As next to S on a site of As in zinc-blende GaAs"], "method": "Every value is calculated by DFT, and not measured, in the plane-wave PAW program VASP 6.6.1. The cell has 216 sites, on a lattice from r²SCAN in our DFT code, with one mean-value k-point, a cutoff of 410 eV, a finer grid for the density than usual and the PAW files As_GW, C, Ga_GW and S_GW. The Ga that gets a hole has Ga_d_GW instead, whose d shell is in the valence, both with the hole and without, but not in the relaxation or the table of atoms. The start is the lowest state of this charge in an earlier search of many sites, shapes and spins, in r²SCAN and HSE06. Its relaxation is in the meta-GGA r²SCAN, as a closed shell. That state's bonds, charges and core levels are used to choose at most three atoms, within 5.5 Å of the defect. On that structure, r²SCAN, the screened hybrid HSE06 and the GGA PBEsol give each one's binding energy as the difference of two total energies (ΔSCF), without and with a whole core hole. Its electron leaves the cell, the valence electrons relax, and the atoms and the other core electrons are held. The hole has no spin, and there is no spin–orbit coupling. Such an energy holds a constant of the PAW file, so only its shift is given, from a reference in the same supercell. Our own code aligns each cell with the perfect one by its far atoms' core levels, and takes out the potential of a charged defect's images, as Kumagai and Oba's point charges (Phys. Rev. B 89, 195205) in the crystal's calculated static permittivity. Bader charges are from critic2, with the smooth valence density summed in the whole density's basins, so they can differ from all-electron ones. The warm-ups start from neutral atoms' density, which in a charged cell draws a harmless warning from VASP's mixer (BRMIX).", "definitions": "A positive shift is to a higher binding energy. It's that between two peaks of one sample, with one Fermi level, in the limit of few defects. A defect that moves the Fermi level also moves all the peaks together, which isn't counted. A charged defect's own potential is counted, with no screening by free carriers or by a nearby defect of the other sign. The initial-state part is from the Kohn–Sham core level in the ground state, and the screening part is the rest, which is negative where the electrons screen the hole better than at the reference. The final state is the one that an SCF with a closed shell reached, and there are no satellites, widths or intensities. Few atoms lie beside a dilute defect, so a shift doesn't show that its peak could be seen. A small v is a vacancy.", "lab_check": "This method missed its lab check, whose mark was a mean miss of 25%. On 36 shifts of a host's atom with one or two known bonds changed, r²SCAN's mean miss was 0.63 eV, or 56% of the measured shifts' mean size (59% in HSE06 and 52% in PBEsol). Of the 34 that were measured at 0.3 eV or more, it gave 33 the right sign and 1 almost no shift, but it gave the smaller shift of Si–H in silicon the wrong sign. All are lines of O, C, Si, Ge or As, so no metal's line was checked, and none was measured at a lone defect in a bulk crystal. They are of the same bond at a surface, at an interface or in a film, where its strain, screening and charge differ. Our shift was too large in 13 of the 14 where our defect was charged (mostly O–H), and too small in 15 of the 22 where it was neutral. On 6 shifts between two forms of a guest, mostly in heavily doped or implanted samples, r²SCAN's mean miss was 2.55 eV (89%), with every sign right. Most of that miss is from two shifts in SiO₂ between forms of opposite charge, which it made about 2.5 times too large.", "known_error": "In our tests in r²SCAN, a cell about twice as large moved 35 shifts at 16 charged defects by a mean 0.02 eV (1.5% of their mean size) and at most 0.08, and 12 shifts at 6 neutral ones by a mean 0.04 eV (6%) and at most 0.15, at a deep defect in silicon. A cutoff of 600 eV with harder PAW files for the light elements moved 20 shifts by a mean 0.01 eV (0.7%). Like atoms' core levels in the perfect cells differ by up to 0.04 eV, and mostly by under 0.01, so a shift of under 0.1 eV means little. Searching 61 defects again, with three times the random moves, found a lower state at 7 of their 183 stable charges (4%).", "notes": ["With one k-point, atoms that should be alike beside a deep defect in silicon can differ in their places and shifts, and the most shifted of them is the one given. This host's narrow gap probably gives it the same error.", "In our tests on a few gas molecules, the frozen core of this PAW file for S made S 2p shifts about 6% larger than all-electron ΔSCF's in PySCF."], "lines": [{"line": "C 1s", "atom": "C1", "which": "the defect's own C", "neighbours_in_r²SCAN": "4 Ga at 2.02 to 2.06 Å", "Bader_charge_in_r²SCAN_e": -1.24, "against": "the line of C_As(-1) in the same crystal", "shift_eV": {"r²SCAN": 0.31, "HSE06": 0.31, "PBEsol": 0.28}, "agreement_between_methods": "The three methods agree on the sign. They span 0.03 eV, or 10% of their mean size.", "parts_in_r²SCAN_eV": {"initial_state": 0.3, "screening": 0.01}, "alignment_and_images_included_in_r²SCAN_eV": 0.17, "reference_sites_in_r²SCAN": [{"neighbours": "4 Ga at 2.05 Å", "Bader_charge_e": -1.24}]}, {"line": "S 2p", "atom": "S2", "which": "the defect's own S", "neighbours_in_r²SCAN": "4 Ga at 2.45 to 2.69 Å", "Bader_charge_in_r²SCAN_e": -0.88, "against": "the line of S_As(+1) in the same crystal", "shift_eV": {"r²SCAN": -0.38, "HSE06": -0.39, "PBEsol": -0.35}, "agreement_between_methods": "The three methods agree on the sign. They span 0.04 eV, or 11% of their mean size.", "parts_in_r²SCAN_eV": {"initial_state": -0.38, "screening": 0.0}, "alignment_and_images_included_in_r²SCAN_eV": -0.2, "reference_sites_in_r²SCAN": [{"neighbours": "4 Ga at 2.48 to 2.49 Å", "Bader_charge_e": -0.87}]}, {"line": "Ga 2p", "atom": "Ga3", "which": "the Ga whose bonds the defect changes most, or one of several such, which is on or near a site of its own, 2.0 Å from the nearest part of the defect", "neighbours_in_r²SCAN": "1 C at 2.02 Å, 2 As at 2.49 Å and 1 S at 2.69 Å", "Bader_charge_in_r²SCAN_e": 0.87, "against": "the line of Ga in the perfect crystal", "shift_eV": {"r²SCAN": 0.3, "HSE06": 0.33, "PBEsol": 0.26}, "agreement_between_methods": "The three methods agree on the sign. They span 0.07 eV, or 24% of their mean size.", "parts_in_r²SCAN_eV": {"initial_state": 0.17, "screening": 0.13}, "alignment_and_images_included_in_r²SCAN_eV": -0.03, "reference_sites_in_r²SCAN": [{"neighbours": "4 As at 2.45 Å", "Bader_charge_e": 0.67}]}], "structure_in_r²SCAN": {"shape": "One C lies on a 4-fold site of As, with 4 Ga at 2.02 to 2.06 Å. One S lies on a 4-fold site of As, with 4 Ga at 2.45 to 2.69 Å. Those two atoms are 3.96 Å apart.", "largest_force_eV_per_Å": 0.03, "triplet_above_the_closed_shell_at_this_structure_and_k_point_eV": 1.52, "references": {"C_As(-1)": "One C lies on a 4-fold site of As, with 4 Ga at 2.05 Å.", "S_As(+1)": "One S lies on a 4-fold site of As, with 4 Ga at 2.48 to 2.49 Å."}, "primitive_cell_Å": ["2.8340 -2.8341 0.0000", "-2.8340 0.0000 -2.8340", "2.8340 2.8341 0.0000"], "supercell_matrix": [[3, 6, 3], [3, 0, 3], [3, 0, -3]], "nearest_image_Å": 17}, "run_times": ["r²SCAN relaxation in VASP, with core levels and a triplet's single point, 3 runs (216 atoms): 997 to 1,648 s each on 16 vCPUs (AMD EPYC).", "r²SCAN relaxation of the perfect cell in VASP, with core levels (216 atoms): 655 s on 16 vCPUs (AMD EPYC).", "r²SCAN single point in VASP, and its Bader charges in critic2, 4 runs (216 atoms): 688 to 1,247 s each on 16 vCPUs (AMD EPYC).", "r²SCAN single points without a core hole and with each, in VASP, from a semilocal warm-up, 6 runs (216 atoms): 730 to 2,942 s each on 16 vCPUs (AMD EPYC, Intel Xeon).", "HSE06 single point without a core hole, in VASP, from a semilocal warm-up, 6 runs (216 atoms): 1,531 to 3,140 s each on 16 vCPUs (AMD EPYC, Intel Xeon).", "HSE06 single point with a core hole, in VASP, from a semilocal warm-up, 7 runs (216 atoms): 1,613 to 2,770 s each on 16 vCPUs (AMD EPYC, Intel Xeon).", "PBEsol single points without a core hole and with each, in VASP, from a semilocal warm-up, 6 runs (216 atoms): 564 to 1,142 s each on 16 vCPUs (AMD EPYC, Intel Xeon).", "PBEsol single point without a core hole, in VASP, from a semilocal warm-up (216 atoms): 140 s on 16 vCPUs (Intel Xeon)."]}